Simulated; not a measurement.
{"formula": "PdGeSeS2", "space_group": "C2/m", "property": "Seebeck coefficient against doping and temperature", "of": {"carriers": "electrons"}, "method": {"name": "Boltzmann equation at a constant relaxation time, on HSE06's bands with spin–orbit coupling, as our own script fitted them to its levels and r²SCAN's", "program": "The DFT code and BoltzTraP2 26.3.1", "known_error": "In our only tests with gaps over 1 eV in r²SCAN, on three oxides and TiCoSb, whose gaps reach 2.2 eV, it fell short of all 14 measured coefficients, typically by a third."}, "notes": ["BoltzTraP2 interpolated the bands from 333 k-points that symmetry leaves distinct, and misses further points near the edges by about 3 meV.", "Each mass is that of one parabolic band with as many electrons and the same conductivity or Seebeck coefficient.", "The values without an axis are for grains of all orientations side by side. In so low a symmetry the axes are the conductivity's principal ones, which are found anew at each doping and temperature.", "While one sign of carrier conducts, the coefficient depends on how the relaxation time changes with energy, and not on its length. The second set of values has scattering in proportion to the density of states, which in doped crystals missed measurements by more, nearly always falling short, and sometimes had the wrong sign.", "Doping only moves the Fermi level in the static crystal's bands, which is crude at 10²¹ per cm³. Phonon drag and polarons are left out, and whether the crystal can be so doped or so heated isn't calculated.", "The remaining notes are on the crystal's structure and ground state.", "The gap in r²SCAN+rVV10 is typically 20 to 30% too narrow, by our tests."], "structure": {"cell": {"a": 14.324, "b": 3.502, "c": 9.364, "beta": 107.33}, "sites": [["Pd", "4i", 0.1174, 0, 0.4823], ["Ge", "4i", 0.4152, 0, 0.1904], ["Se", "4i", 0.4118, 0, 0.7071], ["S", "4i", 0.1294, 0, 0.9646], ["S", "4i", 0.3251, 0, 0.3476]], "relaxed_in": "r²SCAN+rVV10", "starting_structure": "a calculated one from the Open Quantum Materials Database"}, "values": {"net_doping_per_cm3": [1e+18, 1e+19, 1e+20, 1e+21], "seebeck_coefficient_microvolt_per_K": {"300 K": [-477, -282, -117, -50], "600 K": [-590, -393, -212, -97], "900 K": [-668, -471, -282, -133]}, "seebeck_coefficient_with_scattering_by_density_of_states_microvolt_per_K": {"300 K": [-417, -224, -61, 0], "600 K": [-507, -310, -125, -14], "900 K": [-570, -372, -181, -38]}, "seebeck_coefficient_by_axis_microvolt_per_K": {"best conducting": {"300 K": [-480, -286, -123, -56], "600 K": [-600, -404, -223, -108], "900 K": [-683, -486, -296, -144]}, "second": {"300 K": [-475, -280, -114, -39], "600 K": [-580, -383, -200, -75], "900 K": [-648, -451, -260, -104]}, "third": {"300 K": [-462, -267, -93, -64], "600 K": [-561, -364, -183, -120], "900 K": [-656, -459, -274, -162]}}, "conductivity_over_relaxation_time_1e18_per_ohm_m_s": {"300 K": [0.062, 0.62, 5.7, 37], "600 K": [0.052, 0.52, 4.9, 35], "900 K": [0.043, 0.43, 4.1, 32]}, "conductivity_over_relaxation_time_by_axis_1e18_per_ohm_m_s": {"best conducting": {"300 K": [0.095, 0.94, 8.9, 67], "600 K": [0.084, 0.84, 8.0, 65], "900 K": [0.073, 0.73, 7.1, 60]}, "second": {"300 K": [0.076, 0.76, 6.9, 38], "600 K": [0.062, 0.61, 5.7, 35], "900 K": [0.047, 0.47, 4.4, 30]}, "third": {"300 K": [0.015, 0.15, 1.2, 4.6], "600 K": [0.011, 0.11, 0.91, 5.1], "900 K": [0.0079, 0.078, 0.72, 5.2]}}, "fermi_level_above_the_conduction_band_bottom_eV": {"300 K": [-0.08, -0.02, 0.08, 0.27], "600 K": [-0.22, -0.1, 0.04, 0.24], "900 K": [-0.4, -0.22, -0.03, 0.21]}, "conductivity_mass_in_electron_masses": {"300 K": [0.45, 0.46, 0.5, 0.77], "600 K": [0.54, 0.54, 0.58, 0.81], "900 K": [0.66, 0.66, 0.69, 0.89]}, "seebeck_mass_in_electron_masses": {"300 K": [0.88, 0.88, 0.94, 1.7], "600 K": [1.1, 1.1, 1.1, 1.7], "900 K": [1.3, 1.3, 1.4, 1.7]}, "highest_power_factor_over_relaxation_time_1e10_W_per_m_K2_s": {"300 K": 9.3, "600 K": 33, "900 K": 56}, "doping_at_that_power_factor_per_cm3": {"300 K": 1e+21, "600 K": 1e+21, "900 K": 1e+21}, "seebeck_coefficient_at_that_power_factor_microvolt_per_K": {"300 K": -50, "600 K": -97, "900 K": -133}, "with_a_coefficient_of_at_least_100_microvolt_per_K": {"highest_power_factor_over_relaxation_time_1e10_W_per_m_K2_s": {"300 K": 7.8, "600 K": 33}, "doping_at_that_power_factor_per_cm3": {"300 K": 1e+20, "600 K": 9e+20}, "seebeck_coefficient_at_that_power_factor_microvolt_per_K": {"300 K": -117, "600 K": -101}}, "gap_of_these_bands_eV": 2.03}, "ground_state": {"method": "r²SCAN+rVV10", "program": "dft", "energy_above_hull_meV_per_atom": 2, "magnetic_order": "none"}, "notes_on_the_results": {"notes": ["The bands are r²SCAN's, corrected by a fit to HSE06's own levels at 51 k-points. Near the edges the fit misses a point that is left out of it by about 12 meV, on average.", "The bands have a gap of 2.03 eV, against a gap of 1.25 eV in r²SCAN with spin–orbit coupling.", "Within 0.3 eV of their bottom, the conduction bands have minima at a point near k = (0.01, 0.23, −0.5) (2 valleys), at the zone-boundary point k = (0, 0, 0.5) (one valley, 0.21 eV higher) and at a point near k = (0.54, 0.24, −0.54) (4 valleys, 0.29 eV higher). Here k is in the reciprocal axes of the conventional cell. Valleys with a barrier of under 15 meV between them count as one.", "The highest power factor is sought among the dopings of 10¹⁷ to 10²¹ per cm³ that give the coefficient the carriers' own sign, and leave the Fermi level within 0.5 eV of the gap. At 300, 600 and 900 K it is still rising at one of those limits. At 300 and 600 K its coefficient is under 100 μV/K in size, so the carriers' own conduction of heat would leave a poor thermoelectric."]}, "run_times": {"this_property": ["r²SCAN single point, 2 runs (10 atoms): 11 s (60 k-points) and 23 s (225 k-points) on 4 vCPUs (AMD EPYC).", "r²SCAN single point with band energies (10 atoms, 60 k-points, bands at 104 k-points): 9 s on 16 vCPUs (AMD EPYC).", "r²SCAN single point with band energies, 2 runs (10 atoms, 60 k-points): 13 s (bands at 26 k-points) and 16 s (bands at 32 k-points) on 4 vCPUs (AMD EPYC).", "r²SCAN+SOC single point with band energies, 7 runs (10 atoms, 60 k-points): from 13 s (bands at 9 k-points) to 30 s (bands at 93 k-points) on 16 vCPUs (AMD EPYC), summing to 2.5 min.", "Gaussian-process model of a hybrid's correction to the bands, 4 runs: 2 to 3 s each on 4 vCPUs (AMD EPYC), summing to 9 s.", "HSE06+SOC single point with band energies, 3 runs (10 atoms, 25 k-points, light settings): from 75 s (bands at 12 k-points) to 87 s (bands at 18 k-points) on 16 vCPUs, summing to 4.0 min.", "BoltzTraP2, band interpolation and Boltzmann transport (10 atoms, 10 bands, 333 irreducible k-points): 9 s on 4 vCPUs (AMD EPYC).", "BoltzTraP2, band interpolation and search for valleys (10 atoms, 10 bands, 333 irreducible k-points): 5 s on 4 vCPUs (AMD EPYC).", "Together these used 1.9 vCPU-hours."]}}